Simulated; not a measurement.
{"formula": "Ac2N2Se", "space_group": "C2/c", "property": "refractive index and optical absorption", "method": {"name": "r²SCAN by independent particles, moved to HSE06's gap, without excitons, local fields, phonons or spin–orbit coupling", "program": "dft", "known_error": "In our tests on 54 crystals with direct gaps over 1.2 eV, it missed the refractive index measured below the gap by 3% on average, while Abbe numbers were about a quarter too high, and absorption near the edge was often only half the measured."}, "notes": ["Local fields, which are strong in a molecule or a molecular ion, would lower the index most along its bonds, and can halve the birefringence.", "The onsets share the error of HSE06's gap. In our tests on 150 semiconductors to which it gave 1 to 4 eV, HSE06 missed the measured gap by 0.3 eV on average, and was up to about 1 eV too narrow in ionic ones.", "Coordinates of k are in the reciprocal axes of the conventional cell."], "caution": "Some of these results are doubtful; see the notes after them.", "structure": {"cell": {"a": 14.716, "b": 4.397, "c": 6.964, "beta": 100.77}, "sites": [["Ac", "8f", 0.1469, 0.2141, 0.1486], ["N", "8f", 0.2228, 0.3665, 0.5293], ["Se", "4e", 0, 0.7193, 0.25]], "relaxed_in": "r²SCAN", "starting_structure": "a calculated one from the Open Quantum Materials Database"}, "values": {"refractive_index_at_long_wavelengths": 2.67, "electronic_permittivity": 7.15, "refractive_index_at_589_nm": 2.9, "refractive_index_at_589_nm_by_polarisation": {"nearly perpendicular to the bc plane": 2.83, "along b": 2.87, "at 7° from c": 3.0}, "birefringence_at_long_wavelengths": 0.078, "birefringence_at_589_nm": 0.161, "abbe_number": null, "onset_of_direct_absorption_at_1_per_μm_eV": 1.78, "onset_above_band_gap_eV": 0.39, "onset_of_direct_absorption_at_10_per_μm_eV": 3.06, "direct_absorption_at_589_nm_per_μm": 1.5, "efficiency_of_an_ideal_solar_cell_0.5_μm_thick_by_direct_absorption_percent": 18.4}, "ground_state": {"method": "r²SCAN", "program": "dft", "energy_above_hull_meV_per_atom": 0, "magnetic_order": "none"}, "notes_on_the_results": {"notes": ["Every transition is moved up by 0.44 eV, which makes the least direct gap 1.70 eV, as in HSE06. The band gap in HSE06 is 1.39 eV, and without phonons nothing is absorbed between the two.", "The transition across r²SCAN's least direct gap, at the zone-boundary point k = (0.5, 0.5, −0.5), is weak: its Kane energy 2|p|²/m is 0.23 eV, as a mean over polarisations. The first transition at that point whose mean Kane energy is 1 eV or more lies 1.75 eV higher.", "Some polarisation reaches 1 per μm at 1.73 eV, and at 2.33 eV all of them do, a spread of 0.59 eV. The first polarisation lies along b and the last nearly perpendicular to the bc plane, 90° apart.", "Up to 9 eV, the mean ε₂, smoothed by 0.1 eV, has peaks of 0.57 at 2.0 eV, 8.3 at 3.9 eV, 7.4 at 4.4 eV and 7.0 at 7.9 eV.", "Light of 589 nm lies above the direct gap, so the index there is the real part of a complex one, which we haven't tested and which can change fast with the wavelength. The mean index rises by 0.2093 from 656 to 486 nm, for an Abbe number of 9.1, which doesn't count, since the crystal absorbs at or near those wavelengths.", "Sunlight (AM1.5G) offers 33.2 mA/cm² above the band gap of 1.39 eV, of which a film 500 nm thick on a mirror, with no reflection at its front, absorbs 18.5 by direct transitions. With only the radiative loss of a perfect absorber with that gap, a film's efficiency would be 18.4%. With so indirect a gap a real film also absorbs with a phonon's help, as silicon does, and could be far more efficient.", "The remaining notes are on the crystal's structure and ground state.", "At its size, the gap in r²SCAN is typically 20 to 40% too narrow, by our tests, and can be under half the real one."]}, "run_times": {"this_property": ["HSE06 single point with band energies (10 atoms, 72 k-points, bands at 4 k-points): 45 s on 32 vCPUs (Intel Xeon).", "r²SCAN single point with independent-particle optics, 2 runs (10 atoms, 160 k-points): 62 s (1 k-point for the optics, 63 empty bands) and 22 min (90 empty bands, k·p interpolation between the k-points) on 4 vCPUs (Intel Xeon).", "Together these used 1.9 vCPU-hours."]}}